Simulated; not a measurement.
{"formula": "KEuGeS4", "space_group": "P2_1", "property": "the gap and the moments in HISS, a hybrid with two range separations", "method": {"name": "a middle-range hybrid, starting from the crystal as relaxed in r²SCAN+rVV10", "program": "dft", "run_in": "HISS", "in_general": "HISS has exact exchange only at middle range (Lucero et al., 2012). Spin–orbit coupling and zero-point motion are left out. Allowing for those, in our tests it usually beat HSE06 in main-group semiconductors above 1.5 eV (tetrahedral ones mostly within 0.3), copper and silver halides, and wide-gap ionic crystals, though there it stays too narrow. Narrower gaps were too wide, and transition-metal oxides' by up to 3 eV. The DFT code gives the levels and the moments, and our own scripts find the band edges among them.", "caveats": ["The ground state's runs didn't search the filling of the open d or f shell, so a state of lower energy, perhaps with a gap, may have been missed.", "The authors of HISS fitted its three parameters partly to the band gaps of a small set of solids, and this crystal may have been among them."]}, "notes": ["The DFT code calculated the crystal as relaxed in r²SCAN+rVV10, with no atom moved and in its magnetic order, in HISS, which has exact exchange only at middle range, on PBE: at most 36%, where two electrons are 0.8 Å apart, and none where they meet or are far apart."], "structure": {"cell": {"a": 6.617, "b": 6.665, "c": 8.522, "beta": 107.71}, "sites": [["K", "2a", 0.2359, 0, 0.4363], ["Eu", "2a", 0.2657, 0.9743, 0.9426], ["Ge", "2a", 0.2807, 0.5188, 0.1831], ["S", "2a", 0.0742, 0.5726, 0.9283], ["S", "2a", 0.0844, 0.5243, 0.3478], ["S", "2a", 0.4739, 0.2568, 0.7704], ["S", "2a", 0.4786, 0.246, 0.212]], "relaxed_in": "r²SCAN+rVV10", "starting_structure": "a measured one from the Crystallography Open Database"}, "values": {"band_gap_by_HISS_in_eV": 1.64, "excess_of_the_least_direct_gap_over_the_band_gap_by_HISS_in_eV": 0.04}, "notes_on_the_results": {"notes": ["Band gap (HISS): 1.64 eV, indirect, from Γ to a point near k = (0, 0.33, 0.5). Both edges belong to the majority spin. The least direct gap within one spin is 1.67 eV, at Γ. Here k is in the reciprocal axes of the conventional cell.", "Band gap (r²SCAN+rVV10): none, as the valence and conduction bands overlap, by at least 0.07 eV. The density of states at the Fermi level, averaged over about 0.1 eV, is 0.34 per eV per atom. Its spin polarisation is 95%, in favour of the majority spin. It is a half-metal: the minority spin has a gap of 3.11 eV, with the Fermi level 0.07 eV above the gap's lower edge. But r²SCAN puts europium's filled 4f states too high, which often closes a gap, and makes what is said of the two spins unreliable. The electrons here nearly fill whole bands, so the real crystal may well be a semiconductor.", "Moments in HISS: Eu 6.06 (6.35 before) μB, with a net moment of 6.00 μB per formula unit."]}, "run_times": {"this_calculation": ["HISS single point with band energies, 2 runs (14 atoms, 54 k-points, spin-polarised): 12 min (bands at 11 k-points) and 25 min (bands at 5 k-points) on 32 vCPUs (AMD EPYC)."]}}